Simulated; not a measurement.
{"formula": "SrLa2Cu2O6", "space_group": "I4/mmm", "property": "altermagnetism and spin splitting", "method": {"name": "r²SCAN+U (U = 3 eV on Cu)", "program": "dft", "known_error": "Its classing of a given order agreed with a second analysis for all 137 antiferromagnets in our tests, so it is as sure as the calculated order and structure."}, "notes": ["The remaining notes are on the crystal's structure and ground state.", "In our tests on ten oxides and oxychlorides of divalent Cu, the gap in r²SCAN with a U missed measured ones by 0.4 eV on average, and was from 1.0 too narrow to 0.4 too wide.", "r²SCAN+U can choose the wrong magnetic order, or give one to a crystal that really has none."], "structure": {"cell": {"a": 3.858, "c": 19.824}, "sites": [["Sr", "2a", 0, 0, 0], ["La", "4e", 0, 0, 0.1769], ["Cu", "4e", 0, 0, 0.4105], ["O", "4e", 0, 0, 0.2938], ["O", "8g", 0, 0.5, 0.0882]], "relaxed_in": "r²SCAN+U (U = 3 eV on Cu)", "starting_structure": "a calculated one from the Materials Project"}, "values": {"is_altermagnet": false, "largest_spin_moment_within_a_sphere_μB": 0.58}, "ground_state": {"method": "r²SCAN+U", "program": "dft", "energy_above_hull_meV_per_atom": 9, "magnetic_order": "antiferromagnetic"}, "notes_on_the_results": {"notes": ["In the calculated order, spins are opposed in all of the Cu–Cu pairs at 3.55 Å and in all at 3.86 Å. The real crystal's pattern can be another.", "It isn't an altermagnet, since a translation takes one spin's atoms to the other's, which makes the two spins' bands the same at every k-point. None of the orders that were searched is one."]}}